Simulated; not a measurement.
{"formula": "SrMgZnF6", "space_group": "P-31c", "property": "band gap under pressure", "method": {"name": "r²SCAN, from cells of slightly less and more volume with the shape and atoms relaxed, at 0 K", "program": "dft", "known_error": "In our tests of r²SCAN on nine mostly stiff crystals without moments, the gap's dE/d ln V was on average 1.0 eV from the measured one and its dE/dP 7 meV per GPa, though a soft crystal's error per GPa can be many times that."}, "notes": ["The remaining notes are on the crystal's structure and ground state.", "The gap of a halide in r²SCAN is typically 25 to 35% too narrow, by our tests."], "structure": {"cell": {"a": 5.268, "c": 10.397}, "sites": [["Sr", "2b", 0, 0, 0], ["Mg", "2c", "1/3", "2/3", 0.25], ["Zn", "2d", "2/3", "1/3", 0.25], ["F", "12i", 0.0065, 0.3696, 0.1439]], "relaxed_in": "r²SCAN", "starting_structure": "a calculated one from the Alexandria database"}, "values": {"gap_slope_with_pressure_meV_per_GPa": 35.0, "gap_slope_with_log_volume_eV": -2.56, "least_direct_gap_slope_with_log_volume_eV": -2.56, "hydrostatic_bulk_modulus_GPa": 73.1}, "ground_state": {"method": "r²SCAN", "program": "dft", "energy_above_hull_meV_per_atom": 17, "band_gap_eV": 6.14, "magnetic_order": "none"}, "notes_on_the_results": {"notes": ["With 2% less and more volume (steps of 0.02 in ln V), and the shape and atoms relaxed, the pressure changes by +1.51 and −1.41 GPa, which is a bulk modulus of 73.1 GPa. Each 1% of volume changes a by 0.24% and c by 0.53%.", "The r²SCAN gap changes by +50 meV when squeezed and by −52 meV when stretched, so dE/d ln V is −2.56 eV and dE/dP is 35.0 meV per GPa.", "The gap stays direct, so the least direct gap has nearly the same slope."]}, "run_times": {"this_property": ["r²SCAN relaxation in a fixed cell, 7 runs (18 atoms, 196 k-points): from 8 s (1 step) to 14 s (4 steps) on 16 vCPUs (AMD EPYC), summing to 73 s.", "r²SCAN single point with band energies, 3 runs (18 atoms, 48 k-points, bands at 30 k-points): 15 to 16 s each on 4 vCPUs (AMD EPYC), summing to 47 s.", "Together these used 23 vCPU-minutes."]}}